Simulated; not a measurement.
{"material": "ScB₁₂ on α-Ga₂O₃(0001)", "family": "contacts to zinc oxide and gallium oxide", "design": {"semiconductor": "alpha-Ga2O3", "face": "(0001)", "contact": "ScB12"}, "name": "ScB₁₂ on α-Ga₂O₃(0001)", "semiconductor": "alpha-Ga2O3", "semiconductor_face": "(0001)", "contact": "ScB12", "contact_structure": "relaxed from COD 1511397", "contact_space_group": "Fm-3m", "spin": "none, so any magnetic order is left out", "terminating_element": null, "segregated_element": null, "method": "Periodic cells of alternating semiconductor and contact, each with two interfaces and its own orientation of the contact, which takes the strain. The learned potential PET-MAD chose each cell's endings and arrangement. Our DFT code then relaxed all but the semiconductor's middle in r²SCAN (PAW, 480 eV). A barrier joins r²SCAN's Fermi level to the bulk's HSE06 band edges through the electrostatic potential in that middle, with spin–orbit coupling in the valence edge. It and the interface energy are means of the cell's two interfaces. The interface energy is against the bulk semiconductor and the strained contact, whose strain energy is the learned potential's, at the chemical potentials given, which are in the middle of any range that is left free, and against the pure element for any added atoms. That with no reservoir has each cell at the potentials that favour it least, of those that the two crystals allow. A relaxation has settled once its forces are under 0.12 eV/Å and the next step promises under 0.03 eV, or once they are under 0.35 eV/Å and two steps have gained under 0.03 eV.", "check_against_measurements": {"summary": "This method failed its comparison with measurements on such contacts. Against published electron barriers of 28 contacts on ZnO and β-Ga₂O₃, it was 0.57 eV off (root mean square), and 0.28 eV too low on average. The difference between two contacts was 0.75 eV off, which is worse than the 0.25 eV of predicting none, as it makes barriers vary with the metal far more than measured ones do. Compounds and interface energies are unchecked. That comparison came before the search was made to favour stoichiometric faces, and a rerun of most of its cases was still worse than predicting none. The calculated gaps of ZnO and β-Ga₂O₃ are only 2.50 and 4.19 eV, against a measured 3.35 (as quoted in Allen's thesis, University of Canterbury, 2008) and 4.88 (as quoted by Mock et al., Physical Review B 96, 245205, 2017), so hole barriers are probably too low. So these values are this method's, and aren't known to be a real contact's.", "properties": {}}, "notes": ["every interface is clean and at 0 K; the search lets the outer 3 to 4 Å of each crystal mix, which for a reactive metal can take up most or all of the contact, as that may be only 11 Å thick", "the search is short and can miss the lowest arrangement, and the barriers have no image lowering or band bending", "the k-mesh is shifted to leave out the zone's centre, so states at a band's very edge aren't sampled; a negative barrier means that the Fermi level lies in the band, and its size is rough", "VASP supplied the band edges' small steps from the k-mesh to the true extrema, and the spin–orbit shift", "in choosing the cells, any more or less O than a stoichiometric face has was priced at whichever end of the semiconductor's range of chemical potentials favours it least"], "caution": "Some of these results are doubtful; see the notes after them.", "electron_barrier_eV": 0.09, "hole_barrier_eV": 4.53, "hse06_band_gap_eV": 4.62, "interface_energy_J_per_m2": -1.35, "interface_energy_with_no_reservoir_J_per_m2": 1.21, "values_are": "means over the cells", "cells_without_a_result": 0, "barrier_standard_error_eV": 0.27, "barrier_standard_error_is": "from the 0.27 eV by which such a contact's cells usually scatter", "chemical_potentials_against_the_elements_eV": {"Ga": -2.59, "O": -1.72, "Sc": -1.49, "B": -0.12}, "cells": [{"contact_face": "(111)", "contact_strains_percent": [-4.7, -4.7], "area_angstrom2": 43.0, "formula": "B72Ga33O54Sc10", "electron_barrier_eV": 0.09, "hole_barrier_eV": 4.53, "interface_energy_J_per_m2": -1.35, "rough_electron_barriers_at_the_semiconductors_upper_and_lower_faces_from_the_field_in_its_middle_eV": [0.02, 0.17], "depth_of_the_deepest_atom_whose_bonding_differs_from_the_bulks_angstrom": 3.7, "k_mesh": [6, 4, 1], "largest_force_eV_per_angstrom": 0.061, "relaxation_settled": true, "thickest_mixed_layer_angstrom": 0.7, "contact_atoms": 82, "contact_atoms_over_3.6_angstrom_from_the_semiconductors": 46, "structure_from_the_learned_potential": {"lattice_angstrom": [[4.984, 0.0, 0.0], [0.0, 8.633, 0.0], [-0.116, -2.547, 34.688]], "species": ["B", "B", "B", "B", "B", "B", "B", "B", "B", "B", "B", "B", "B", "B", "B", "B", "B", "B", "Sc", "Sc", "O", "O", "Sc", "O", "O", "O", "O", "Ga", "Ga", "Ga", "Ga", "O", "O", "O", "O", "O", "O", "Ga", "Ga", "Ga", "Ga", "O", "O", "O", "O", "O", "O", "Ga", "Ga", "Ga", "Ga", "O", "O", "O", "O", "O", "O", "Ga", "Ga", "Ga", "Ga", "O", "O", "O", "O", "O", "O", "Ga", "Ga", "Ga", "Ga", "O", "O", "O", "O", "O", "O", "Ga", "Ga", "Ga", "Ga", "O", "O", "O", "O", "O", "O", "Ga", "Ga", "Ga", "Ga", "O", "O", "O", "O", "O", "O", "Ga", "Ga", "Ga", "Ga", "O", "O", "O", "O", "O", "Sc", "O", "Ga", "Sc", "Sc", "B", "B", "B", "B", "B", "B", "B", "B", "B", "B", "B", "B", "B", "B", "B", "B", "B", "B", "B", "B", "B", "B", "B", "B", "Sc", "Sc", "B", "B", "B", "B", "B", "B", "B", "B", "B", "B", "B", "B", "B", "B", "B", "B", "B", "B", "B", "B", "B", "B", "B", "B", "Sc", "Sc", "B", "B", "B", "B", "B", "B"], "cartesian_positions_angstrom": [[2.637, 5.77, -13.372], [1.78, 7.252, -13.404], [0.163, 1.468, -13.364], [4.29, 2.959, -13.353], [2.573, 8.593, -12.745], [4.195, 5.787, -12.693], [0.083, 4.317, -12.637], [4.255, 0.107, -12.669], [1.73, 1.456, -12.669], [1.747, 4.45, -12.628], [0.186, 7.162, -12.668], [2.674, 2.836, -12.601], [1.753, 7.331, -11.704], [2.677, 5.71, -11.674], [0.212, 1.333, -11.676], [4.204, 3.015, -11.677], [2.71, 3.984, -11.148], [0.251, 8.216, -11.156], [2.742, 0.747, -10.567], [0.261, 5.707, -10.541], [4.47, 7.747, -9.97], [1.981, 3.583, -9.934], [0.184, 2.713, -9.542], [1.426, 0.967, -8.979], [4.328, 4.58, -8.965], [3.834, 1.435, -8.867], [1.443, 6.019, -8.858], [2.576, 4.643, -8.319], [-0.017, 8.629, -8.218], [0.129, 5.704, -7.481], [2.496, 1.435, -7.414], [3.443, 8.555, -6.837], [3.263, 3.04, -6.794], [0.723, 7.4, -6.813], [1.047, 4.209, -6.835], [3.32, 5.686, -6.798], [0.737, 1.338, -6.642], [-0.017, 2.881, -5.857], [2.498, 7.188, -5.9], [4.993, 0.005, -5.303], [2.494, 4.282, -5.364], [1.75, 8.488, -4.512], [4.197, 1.559, -4.51], [1.517, 2.882, -4.492], [4.23, 4.2, -4.54], [1.714, 5.866, -4.59], [4.016, 7.19, -4.517], [2.492, 1.439, -3.657], [0.0, 5.755, -3.657], [0.0, 2.878, -3.064], [2.492, 7.194, -3.064], [0.757, 4.445, -2.24], [3.249, 2.75, -2.24], [0.979, 1.439, -2.24], [3.249, 0.128, -2.24], [0.757, 7.066, -2.24], [3.471, 5.755, -2.24], [2.492, 4.316, -1.417], [0.0, 0.0, -1.417], [2.492, 1.439, -0.823], [0.0, 5.755, -0.823], [4.228, 1.311, 0.0], [1.736, 3.006, 0.0], [4.005, 4.316, 0.0], [1.736, 5.627, 0.0], [4.228, 7.322, 0.0], [1.513, 8.633, 0.0], [0.0, 2.878, 0.823], [2.492, 7.194, 0.823], [2.492, 4.316, 1.417], [4.984, 8.633, 1.417], [3.249, 5.884, 2.24], [0.757, 4.188, 2.24], [3.471, 2.878, 2.24], [0.757, 1.567, 2.24], [3.249, 8.505, 2.24], [0.979, 7.194, 2.24], [0.0, 5.755, 3.064], [2.492, 1.439, 3.064], [0.0, 2.878, 3.657], [2.492, 7.194, 3.657], [1.716, 2.737, 4.51], [4.241, 4.453, 4.493], [1.526, 5.763, 4.505], [4.217, 7.083, 4.54], [1.745, 0.134, 4.544], [4.019, 1.434, 4.522], [2.508, 4.307, 5.273], [4.984, 8.644, 5.345], [0.022, 5.798, 5.885], [2.48, 1.412, 5.89], [3.214, 2.98, 6.673], [0.834, 7.353, 6.732], [0.964, 4.366, 6.727], [3.303, 5.59, 6.778], [3.518, 0.053, 6.862], [0.744, 1.322, 6.885], [4.952, 2.964, 7.472], [2.594, 7.179, 7.599], [2.432, 4.371, 8.134], [0.164, 8.5, 8.212], [1.292, 3.02, 8.933], [1.809, 5.964, 8.935], [4.185, 7.083, 9.008], [1.902, 8.528, 9.037], [3.851, 3.472, 9.035], [2.617, 1.716, 9.617], [4.509, 1.031, 9.967], [0.354, 5.966, 10.274], [2.72, 7.21, 10.58], [0.138, 3.221, 10.728], [0.163, 0.593, 11.198], [2.159, 4.734, 11.409], [0.374, 7.568, 11.675], [3.85, 5.177, 11.714], [2.511, 3.04, 11.815], [1.603, 1.402, 11.78], [4.164, 8.551, 12.605], [2.475, 0.05, 12.652], [0.041, 1.526, 12.741], [2.475, 5.78, 12.782], [1.645, 7.225, 12.82], [4.027, 2.856, 12.849], [1.516, 4.202, 12.912], [4.852, 4.296, 12.921], [4.994, 7.182, 13.298], [4.119, 5.734, 13.343], [1.691, 1.366, 13.459], [2.488, 2.848, 13.515], [3.847, 3.881, 14.401], [1.48, 8.32, 14.308], [2.948, 5.45, 14.535], [0.438, 1.133, 14.529], [2.103, 4.03, 14.614], [4.634, 8.322, 14.482], [3.022, 1.609, 15.492], [0.518, 5.923, 15.385], [4.608, 3.486, 15.875], [2.166, 7.885, 15.821], [0.488, 2.033, 15.948], [2.935, 6.377, 15.935], [1.327, 3.566, 16.014], [3.873, 7.851, 15.919], [4.735, 4.503, 17.264], [2.214, 0.182, 17.314], [1.405, 1.581, 17.341], [3.916, 5.907, 17.286], [3.862, 3.052, 17.443], [1.386, 7.336, 17.335], [2.244, 3.031, 17.419], [4.751, 7.354, 17.349], [4.706, 1.576, 17.474], [2.244, 5.884, 17.492], [1.419, 4.483, 17.493], [3.901, 0.168, 17.423], [1.345, 2.528, 18.822], [3.85, 6.842, 18.777], [0.427, 4.018, 18.824], [2.98, 8.349, 18.828], [4.628, 2.521, 18.952], [2.144, 6.879, 18.912], [0.532, 0.139, 19.294], [3.024, 4.475, 19.326], [2.102, 2.033, 20.24], [4.605, 6.385, 20.216], [2.933, 0.617, 20.248], [0.411, 4.944, 20.227], [3.914, 2.127, 20.468], [1.422, 6.457, 20.423]]}, "structure_relaxed_in_r2scan": {"lattice_angstrom": [[4.984, 0.0, 0.0], [0.0, 8.633, 0.0], [-0.159, -2.626, 34.62]], "species": ["B", "B", "B", "B", "B", "B", "B", "B", "B", "B", "B", "B", "B", "B", "B", "B", "B", "B", "Sc", "Sc", "O", "O", "Sc", "O", "O", "O", "O", "Ga", "Ga", "Ga", "Ga", "O", "O", "O", "O", "O", "O", "Ga", "Ga", "Ga", "Ga", "O", "O", "O", "O", "O", "O", "Ga", "Ga", "Ga", "Ga", "O", "O", "O", "O", "O", "O", "Ga", "Ga", "Ga", "Ga", "O", "O", "O", "O", "O", "O", "Ga", "Ga", "Ga", "Ga", "O", "O", "O", "O", "O", "O", "Ga", "Ga", "Ga", "Ga", "O", "O", "O", "O", "O", "O", "Ga", "Ga", "Ga", "Ga", "O", "O", "O", "O", "O", "O", "Ga", "Ga", "Ga", "Ga", "O", "O", "O", "O", "O", "Sc", "O", "Ga", "Sc", "Sc", "B", "B", "B", "B", "B", "B", "B", "B", "B", "B", "B", "B", "B", "B", "B", "B", "B", "B", "B", "B", "B", "B", "B", "B", "Sc", "Sc", "B", "B", "B", "B", "B", "B", "B", "B", "B", "B", "B", "B", "B", "B", "B", "B", "B", "B", "B", "B", "B", "B", "B", "B", "Sc", "Sc", "B", "B", "B", "B", "B", "B"], "cartesian_positions_angstrom": [[2.634, 5.803, -13.332], [1.78, 7.279, -13.358], [0.158, 1.5, -13.317], [4.302, 2.98, -13.315], [2.588, 8.631, -12.715], [4.208, 5.818, -12.69], [0.101, 4.346, -12.636], [4.278, 0.129, -12.618], [1.741, 1.489, -12.642], [1.776, 4.468, -12.605], [0.191, 7.213, -12.631], [2.686, 2.889, -12.573], [1.762, 7.368, -11.67], [2.698, 5.737, -11.643], [0.227, 1.367, -11.64], [4.221, 3.072, -11.648], [2.724, 4.016, -11.145], [0.258, 8.243, -11.134], [2.675, 0.786, -10.572], [0.218, 5.667, -10.586], [4.483, 7.747, -9.96], [1.987, 3.604, -9.928], [0.183, 2.711, -9.56], [1.434, 0.981, -8.911], [4.34, 4.594, -8.908], [3.839, 1.442, -8.834], [1.411, 6.048, -8.84], [2.58, 4.723, -8.399], [-0.018, 8.622, -8.255], [0.13, 5.69, -7.468], [2.509, 1.441, -7.401], [3.453, 8.561, -6.787], [3.271, 3.014, -6.711], [0.72, 7.395, -6.779], [1.044, 4.22, -6.774], [3.306, 5.686, -6.775], [0.764, 1.34, -6.57], [-0.008, 2.88, -5.844], [2.488, 7.188, -5.9], [4.988, 0.007, -5.319], [2.497, 4.28, -5.384], [1.743, 8.48, -4.474], [4.208, 1.553, -4.458], [1.517, 2.895, -4.442], [4.224, 4.2, -4.498], [1.725, 5.869, -4.551], [4.016, 7.192, -4.485], [2.492, 1.439, -3.657], [0.0, 5.755, -3.657], [0.0, 2.878, -3.064], [2.492, 7.194, -3.064], [0.757, 4.445, -2.24], [3.249, 2.75, -2.24], [0.979, 1.439, -2.24], [3.249, 0.128, -2.24], [0.757, 7.066, -2.24], [3.471, 5.755, -2.24], [2.492, 4.316, -1.417], [0.0, 0.0, -1.417], [2.492, 1.439, -0.823], [0.0, 5.755, -0.823], [4.228, 1.311, 0.0], [1.736, 3.006, 0.0], [4.005, 4.316, 0.0], [1.736, 5.627, 0.0], [4.228, 7.322, 0.0], [1.513, 8.633, 0.0], [0.0, 2.878, 0.823], [2.492, 7.194, 0.823], [2.492, 4.316, 1.417], [4.984, 8.633, 1.417], [3.249, 5.884, 2.24], [0.757, 4.188, 2.24], [3.471, 2.878, 2.24], [0.757, 1.567, 2.24], [3.249, 8.505, 2.24], [0.979, 7.194, 2.24], [0.0, 5.755, 3.064], [2.492, 1.439, 3.064], [0.0, 2.878, 3.657], [2.492, 7.194, 3.657], [1.719, 2.743, 4.478], [4.236, 4.456, 4.458], [1.525, 5.76, 4.477], [4.225, 7.081, 4.503], [1.734, 0.14, 4.504], [4.017, 1.424, 4.474], [2.513, 4.311, 5.287], [4.976, 8.645, 5.352], [0.027, 5.806, 5.895], [2.473, 1.41, 5.882], [3.217, 2.975, 6.623], [0.84, 7.358, 6.697], [0.962, 4.359, 6.697], [3.3, 5.59, 6.738], [3.509, 0.049, 6.789], [0.731, 1.323, 6.838], [4.941, 2.962, 7.468], [2.627, 7.19, 7.628], [2.405, 4.374, 8.145], [0.187, 8.493, 8.207], [1.265, 3.015, 8.906], [1.81, 5.974, 8.9], [4.158, 7.132, 8.956], [1.904, 8.549, 8.988], [3.829, 3.46, 8.985], [2.584, 1.735, 9.638], [4.472, 1.031, 10.0], [0.43, 5.908, 10.315], [2.76, 7.284, 10.618], [0.056, 3.24, 10.744], [0.15, 0.588, 11.199], [2.199, 4.692, 11.394], [0.288, 7.517, 11.673], [3.884, 5.241, 11.714], [2.504, 2.997, 11.805], [1.58, 1.393, 11.774], [4.154, 8.56, 12.609], [2.448, 0.044, 12.658], [0.016, 1.498, 12.748], [2.467, 5.761, 12.749], [1.621, 7.206, 12.775], [4.002, 2.843, 12.844], [1.522, 4.205, 12.886], [4.839, 4.291, 12.878], [4.971, 7.18, 13.314], [4.104, 5.737, 13.35], [1.654, 1.346, 13.448], [2.447, 2.831, 13.496], [3.845, 3.879, 14.349], [1.447, 8.281, 14.276], [2.938, 5.42, 14.529], [0.437, 1.1, 14.541], [2.101, 4.004, 14.61], [4.622, 8.3, 14.512], [3.084, 1.552, 15.368], [0.564, 5.908, 15.281], [4.615, 3.471, 15.827], [2.159, 7.844, 15.796], [0.484, 2.025, 15.935], [2.932, 6.351, 15.917], [1.325, 3.573, 16.02], [3.871, 7.821, 15.937], [4.854, 4.497, 17.159], [2.317, 0.177, 17.219], [1.51, 1.587, 17.247], [4.02, 5.906, 17.194], [3.943, 3.045, 17.418], [1.456, 7.321, 17.334], [2.328, 3.021, 17.39], [4.829, 7.338, 17.347], [4.817, 1.547, 17.513], [2.359, 5.857, 17.534], [1.521, 4.455, 17.523], [3.999, 0.138, 17.454], [1.35, 2.491, 18.759], [3.842, 6.795, 18.722], [0.423, 3.991, 18.776], [2.972, 8.321, 18.78], [4.639, 2.504, 18.934], [2.146, 6.856, 18.907], [0.562, 0.128, 19.388], [3.059, 4.457, 19.431], [2.116, 2.014, 20.169], [4.614, 6.362, 20.156], [2.938, 0.602, 20.194], [0.417, 4.929, 20.167], [3.904, 2.09, 20.444], [1.412, 6.422, 20.418]]}}], "notes_on_the_results": {"notes": ["in cell 1 one or more of the contact's atoms have at least four O neighbours, as in their oxide, which the mixed layer's thickness can miss; the barrier is that of this reacted interface", "in cell 1 the two interfaces together hold much more O than the semiconductor's formula gives, as the search could add and remove atoms; a real contact with less O to draw on could have another barrier", "at electron barriers under 0.27 eV the Fermi level is inside r²SCAN's own conduction band, whose electrons may hold the barrier up", "a negative interface energy may mean that the two crystals gain by reacting, or may come from where a free chemical potential was put in its range. The barrier is that of the arrangements found, and another search could give a different one", "the search could add or remove atoms at the chemical potentials given, as if from a reservoir, and the interface energy includes what that gained; had the two crystals been their only source, with pure elements left over, the same cells would give 1.21 J/m², or less if those elements reacted in turn"]}, "run_times": ["structure search with the learned potential PET-MAD, 2 runs (169 to 180 atoms): 891 to 1,151 s each on 16 vCPUs (Intel Xeon).", "r²SCAN relaxation in our DFT code (169 atoms): 561 s on 16 vCPUs (Intel Xeon).", "r²SCAN single point in our DFT code (169 atoms): 830 s on 16 vCPUs (AMD EPYC)."]}